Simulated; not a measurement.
{"formula": "Mn5Si3", "space_group": "Cmmm", "property": "relaxed structure and formation energy", "method": {"name": "r²SCAN", "program": "dft", "known_error": "On magnetic metals in our tests, it missed measured formation enthalpies by 0.08 eV per atom and volumes by 2% on average. Its competing phases and elements may have used any of our builds. Put on one zero, their energies agreed within 0.13 meV per atom in nine of ten, but about one magnetic run in fifty ended in another state."}, "notes": ["A learned potential took the relaxation's first steps, and DFT finished it. No distortion of lower symmetry was looked for, except any that an order of spins or orbitals brings, so the crystal may be unstable against one.", "The hull is built from a list of measured and predicted phases of these elements, in the same method. Most of those were relaxed by a learned potential and then loosely by DFT, which in a few left the potential's cell as it was.", "In our tests the cohesive energies of 22 transition metals missed by 0.4 eV per atom on average, and a compound carries its elements' errors in proportion.", "The states at the Fermi level are averaged over about 0.1 eV.", "A label such as Mn1 counts that element's sites, in the structure's order.", "The formation energy is relative to antiferromagnetic δ-Mn (lower in r²SCAN than its usual form) and diamond Si.", "r²SCAN can give a metal moments that are too large, or that the real one lacks, and can choose the wrong order."], "caution": "Some of these results are doubtful; see the notes after them.", "values": {"formation_energy_eV_per_atom": -0.257, "energy_above_hull_meV_per_atom": 121, "cohesive_energy_eV_per_atom": 4.03, "band_gap_eV": 0.0, "states_at_fermi_level_per_eV_per_atom": 0.56, "unenhanced_sommerfeld_coefficient_mJ_per_K2_per_mol_of_atoms": 1.32, "density_g_per_cm3": 6.2, "volume_Å3_per_atom": 12.03, "magnetic_order": "antiferromagnetic", "kind_of_order_is_decided_in_this_method": false, "net_moment_μB_per_formula_unit": 0.0, "dimensions_of_bonding": 3, "is_polar": false, "nearest_neighbours_Å": {"Mn–Si": 2.39}, "neighbours": {"Mn1": "4 Si at 2.50 Å and 8 Mn (4 at 2.57 and 4 at 2.68 Å) [cuboctahedron]", "Mn2": "6 Si (4 at 2.54 and 2 at 2.57 Å) and 6 Mn (2 at 2.57 and 4 at 2.63 Å) [cuboctahedron]", "Mn3": "6 Si (2 at 2.39, 2 at 2.57 and 2 at 2.59 Å) and 6 Mn (4 at 2.63 and 2 at 2.68 Å) [cuboctahedron]", "Si1": "8 Mn (4 at 2.39 and 4 at 2.57 Å) and 4 Si at 2.75 Å [cuboctahedron]", "Si2": "10 Mn at 2.50 to 2.59 Å and 2 Si at 2.75 Å [cuboctahedron]"}, "lowest_mixture_of_other_formulas": [{"formula": "Mn6Si5", "space_group": "Ibam", "share_of_atoms": 0.611, "formation_energy_eV_per_atom": -0.341, "structure_is_by_analogy": true}, {"formula": "Mn3Si", "space_group": "I4/mmm", "share_of_atoms": 0.389, "formation_energy_eV_per_atom": -0.283, "structure_is_from": "our own calculations"}], "energy_above_that_mixture_meV_per_atom": 61}, "measured": ["Measured on Mn5Si3 (P63/mcm): band gap 0 eV (metallic, no gap).", "Measured on Mn5Si3 (hexagonal, P63/mcm): density 6.01 g/cm³.", "Measured on Mn5Si3 (Mn5Si3 type, P63/mcm): density 6.024 g/cm³.", "Measured on Mn5Si3 (P63/mcm): density 6.02 g/cm³ (X-ray).", "Measured on Mn5Si3 (D88, P63/mcm): formation enthalpy -48 kcal/mol, or -0.26 eV/atom (298 K).", "Measured on Mn5Si3 (P63/mcm): formation enthalpy -231 kJ/mol (298 K).", "Measured on Mn5Si3 (P63/mcm): formation enthalpy -200.9 kJ/mol (298 K).", "Measured on Mn5Si3 (P63/mcm): volume 12.44 Å³/atom (diffraction)."], "structure": {"cell": {"a": 6.989, "b": 7.513, "c": 3.664}, "sites": [["Mn", "2a", 0, 0, 0], ["Mn", "4e", 0.25, 0.25, 0], ["Mn", "4h", 0.2793, 0, 0.5], ["Si", "2b", 0.5, 0, 0], ["Si", "4j", 0, 0.2267, 0.5]], "relaxed_in": "r²SCAN", "before_relaxation": {"source": "a calculated one from the Alexandria database", "space_group": "Cmmm", "cell": {"a": 6.723, "b": 7.492, "c": 3.703}, "sites": [["Mn", "2a", 0, 0, 0], ["Mn", "4e", 0.25, 0.25, 0], ["Mn", "4h", 0.2831, 0, 0.5], ["Si", "2b", 0.5, 0, 0], ["Si", "4j", 0, 0.2159, 0.5]]}}, "notes_on_the_results": {"notes": ["The crystal lies 121 meV per atom above another structure of this formula, a measured one (COD 9016260) in space group P6_3/mcm. That structure has a formation energy of −0.378 eV per atom and 12.6 Å³ per atom, and is listed with 16 atoms in its primitive cell. On its own mesh of k-points, that structure's gap is zero in r²SCAN.", "The magnetic order is undecided, since the lowest states are too close to rank with confidence.", "In its magnetic order, a distortion shifts atoms by up to 0.05 Å, which is averaged out in the structure that is given."]}, "run_times": {"relaxation_and_ground_state": ["The learned potential PET-OMat, first guess at the structure, which DFT may not use (8 atoms): 9 s on 4 vCPUs (AMD EPYC).", "r²SCAN single point, 21 runs (8 atoms): from 8 s (350 k-points, light settings) to 17 s (350 k-points, spin-polarised, light settings) on 4 vCPUs (AMD EPYC), summing to 4.5 min.", "r²SCAN single point, 22 runs (spin-polarised): from 7 s (16 atoms, 168 k-points, light settings) to 18 s (16 atoms, 448 k-points) on 16 vCPUs (AMD EPYC), summing to 4.0 min.", "r²SCAN relaxation, 10 runs (spin-polarised): from 11 s (8 atoms, 384 k-points, 5 steps) to 38 s (16 atoms, 6×6×6 k-mesh, 9 steps) on 16 vCPUs (AMD EPYC), summing to 3.0 min.", "r²SCAN single point with band energies (16 atoms, 448 k-points, bands at 226 k-points, spin-polarised): 53 s on 16 vCPUs (AMD EPYC).", "Together these used 2.4 vCPU-hours."]}}